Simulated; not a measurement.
{"series": "The ions of MoF₄₋ₙClₙ, in the gas", "what_changes": "the number of F ligands that Cl replaces, n", "about": "These values are gathered from the members' own records, and the series may have further members that aren't given here. A pair of members is compared in the methods that have both. The methods disagree on it if two put it in opposite orders, each by more than any stated margin, and it's otherwise too close to tell if one is within that margin. Signs are counted likewise. A percentage is null where the mean size is within the margin. Agreement between methods doesn't show that they're right.", "quantities": [{"quantity": "the vertical ionisation energy, in eV", "methods_and_checks": ["Single points in PySCF, in a triple-zeta basis with diffuse functions (quadruple zeta for CCSD(T)), on ωB97X-D3(BJ) structures, with a shared spin–orbit shift and, unless the value is vertical, zero-point energy. A member may never have been made. The check that follows covers only the members that are marked as within it. On 24 measured vertical ionisation energies of transition metals' compounds (d⁰ and d¹⁰ halides and oxides, metallocenes and two carbonyls), ωB97M-V is off by a mean of 0.22 eV (2.3%), which passes the limit of 5% that was set beforehand, as do its trends."], "members": [{"member": "MoF4", "note": "CCSD(T) is unsure, since its triples move it by 0.65 eV for this value.", "ωB97M-V": 10.12, "PBE0-D3(BJ)": 10.06, "r²SCAN-D4": 9.62, "B2GP-PLYP-D3(BJ)": 9.91, "CCSD(T)": 10.01}, {"member": "MoF3Cl", "note": "CCSD(T) is unsure, since its triples move it by 0.62 eV for this value.", "ωB97M-V": 9.8, "PBE0-D3(BJ)": 9.69, "r²SCAN-D4": 9.3, "B2GP-PLYP-D3(BJ)": 9.51, "CCSD(T)": 9.62}, {"member": "MoF2Cl2", "ωB97M-V": 9.52, "PBE0-D3(BJ)": 9.39, "r²SCAN-D4": 9.05, "B2GP-PLYP-D3(BJ)": 9.17, "CCSD(T)": 9.3}, {"member": "MoFCl3", "ωB97M-V": 9.34, "PBE0-D3(BJ)": 9.18, "r²SCAN-D4": 8.87, "B2GP-PLYP-D3(BJ)": 8.93, "CCSD(T)": 9.09}, {"member": "MoCl4", "ωB97M-V": 9.15, "PBE0-D3(BJ)": 8.98, "r²SCAN-D4": 8.7, "B2GP-PLYP-D3(BJ)": 8.69, "CCSD(T)": 8.89}], "agreement": {"margin": 0.05, "all methods": {"on_each_member's_sign": {"agree": 5, "disagree": 0}, "on_each_pair's_order": {"agree": 10, "disagree": 0}}, "PBE0-D3(BJ) against ωB97M-V": {"on_each_member's_sign": {"agree": 5, "disagree": 0}, "on_each_pair's_order": {"agree": 10, "disagree": 0}, "mean_difference": -0.126, "mean_absolute_difference_as_percent_of_the_mean_size": 1.3, "mean_absolute_difference_in_changes_between_members_as_percent_of_their_mean_size": 11.3}, "r²SCAN-D4 against ωB97M-V": {"on_each_member's_sign": {"agree": 5, "disagree": 0}, "on_each_pair's_order": {"agree": 10, "disagree": 0}, "mean_difference": -0.478, "mean_absolute_difference_as_percent_of_the_mean_size": 5.0, "mean_absolute_difference_in_changes_between_members_as_percent_of_their_mean_size": 5.4}, "B2GP-PLYP-D3(BJ) against ωB97M-V": {"on_each_member's_sign": {"agree": 5, "disagree": 0}, "on_each_pair's_order": {"agree": 10, "disagree": 0}, "mean_difference": -0.344, "mean_absolute_difference_as_percent_of_the_mean_size": 3.6, "mean_absolute_difference_in_changes_between_members_as_percent_of_their_mean_size": 25.8}, "CCSD(T) against ωB97M-V": {"on_each_member's_sign": {"agree": 5, "disagree": 0}, "on_each_pair's_order": {"agree": 10, "disagree": 0}, "mean_difference": -0.204, "mean_absolute_difference_as_percent_of_the_mean_size": 2.1, "mean_absolute_difference_in_changes_between_members_as_percent_of_their_mean_size": 15.4}}}, {"quantity": "the adiabatic ionisation energy, in eV", "methods_and_checks": ["Single points in PySCF, in a triple-zeta basis with diffuse functions (quadruple zeta for CCSD(T)), on ωB97X-D3(BJ) structures, with a shared spin–orbit shift and, unless the value is vertical, zero-point energy. A member may never have been made. Each ion has the lowest form that any start reached. Other isomers weren't searched for, and may lie lower. The check that follows covers only the members that are marked as within it. On 23 measured adiabatic ionisation energies of transition metals' compounds (small oxides, carbonyls, Cp compounds and three monofluorides), ωB97M-V is off by a mean of 0.22 eV (2.9%), which passes the limit of 5% that was set beforehand, as do its trends."], "members": [{"member": "MoF4", "ωB97M-V": 9.56, "PBE0-D3(BJ)": 9.48, "r²SCAN-D4": 9.19, "B2GP-PLYP-D3(BJ)": 9.46, "CCSD(T)": 9.53}, {"member": "MoF3Cl", "ωB97M-V": 9.41, "PBE0-D3(BJ)": 9.29, "r²SCAN-D4": 9.03, "B2GP-PLYP-D3(BJ)": 9.23, "CCSD(T)": 9.32}, {"member": "MoF2Cl2", "ωB97M-V": 9.19, "PBE0-D3(BJ)": 9.06, "r²SCAN-D4": 8.82, "B2GP-PLYP-D3(BJ)": 8.94, "CCSD(T)": 9.06}, {"member": "MoFCl3", "ωB97M-V": 9.11, "PBE0-D3(BJ)": 8.95, "r²SCAN-D4": 8.74, "B2GP-PLYP-D3(BJ)": 8.8, "CCSD(T)": 8.95}, {"member": "MoCl4", "ωB97M-V": 8.97, "PBE0-D3(BJ)": 8.8, "r²SCAN-D4": 8.61, "B2GP-PLYP-D3(BJ)": 8.61, "CCSD(T)": 8.79}], "agreement": {"margin": 0.05, "all methods": {"on_each_member's_sign": {"agree": 5, "disagree": 0}, "on_each_pair's_order": {"agree": 10, "disagree": 0}}, "PBE0-D3(BJ) against ωB97M-V": {"on_each_member's_sign": {"agree": 5, "disagree": 0}, "on_each_pair's_order": {"agree": 10, "disagree": 0}, "mean_difference": -0.132, "mean_absolute_difference_as_percent_of_the_mean_size": 1.4, "mean_absolute_difference_in_changes_between_members_as_percent_of_their_mean_size": 14.9}, "r²SCAN-D4 against ωB97M-V": {"on_each_member's_sign": {"agree": 5, "disagree": 0}, "on_each_pair's_order": {"agree": 10, "disagree": 0}, "mean_difference": -0.37, "mean_absolute_difference_as_percent_of_the_mean_size": 4.0, "mean_absolute_difference_in_changes_between_members_as_percent_of_their_mean_size": 2.7}, "B2GP-PLYP-D3(BJ) against ωB97M-V": {"on_each_member's_sign": {"agree": 5, "disagree": 0}, "on_each_pair's_order": {"agree": 10, "disagree": 0}, "mean_difference": -0.24, "mean_absolute_difference_as_percent_of_the_mean_size": 2.6, "mean_absolute_difference_in_changes_between_members_as_percent_of_their_mean_size": 43.9}, "CCSD(T) against ωB97M-V": {"on_each_member's_sign": {"agree": 5, "disagree": 0}, "on_each_pair's_order": {"agree": 10, "disagree": 0}, "mean_difference": -0.118, "mean_absolute_difference_as_percent_of_the_mean_size": 1.3, "mean_absolute_difference_in_changes_between_members_as_percent_of_their_mean_size": 25.0}}}, {"quantity": "the adiabatic electron affinity, in eV", "methods_and_checks": ["Single points in PySCF, in a triple-zeta basis with diffuse functions (quadruple zeta for CCSD(T)), on ωB97X-D3(BJ) structures, with a shared spin–orbit shift and, unless the value is vertical, zero-point energy. A member may never have been made. Each ion has the lowest form that any start reached. Other isomers weren't searched for, and may lie lower. The check that follows covers only the members that are marked as within it. On 36 measured adiabatic electron affinities of transition metals' compounds (mostly oxides and carbonyls, with only two halides), ωB97M-V is off by a mean of 0.20 eV (9.8%), which passes the limit of 12% that was set beforehand, as do its trends."], "members": [{"member": "MoF4", "ωB97M-V": 2.45, "PBE0-D3(BJ)": 2.32, "r²SCAN-D4": 2.22, "B2GP-PLYP-D3(BJ)": 2.4, "CCSD(T)": 2.54}, {"member": "MoF3Cl", "ωB97M-V": 2.52, "PBE0-D3(BJ)": 2.37, "r²SCAN-D4": 2.24, "B2GP-PLYP-D3(BJ)": 2.43, "CCSD(T)": 2.57}, {"member": "MoF2Cl2", "ωB97M-V": 2.69, "PBE0-D3(BJ)": 2.49, "r²SCAN-D4": 2.34, "B2GP-PLYP-D3(BJ)": 2.53, "CCSD(T)": 2.66}, {"member": "MoFCl3", "ωB97M-V": 2.77, "PBE0-D3(BJ)": 2.55, "r²SCAN-D4": 2.4, "B2GP-PLYP-D3(BJ)": 2.55, "CCSD(T)": 2.7}, {"member": "MoCl4", "ωB97M-V": 2.92, "PBE0-D3(BJ)": 2.69, "r²SCAN-D4": 2.51, "B2GP-PLYP-D3(BJ)": 2.66, "CCSD(T)": 2.83}], "agreement": {"margin": 0.05, "all methods": {"on_each_member's_sign": {"agree": 5, "disagree": 0}, "on_each_pair's_order": {"agree": 8, "disagree": 0, "too_close_to_tell": 2}}, "PBE0-D3(BJ) against ωB97M-V": {"on_each_member's_sign": {"agree": 5, "disagree": 0}, "on_each_pair's_order": {"agree": 9, "disagree": 0, "too_close_to_tell": 1}, "mean_difference": -0.186, "mean_absolute_difference_as_percent_of_the_mean_size": 7.0, "mean_absolute_difference_in_changes_between_members_as_percent_of_their_mean_size": 22.7}, "r²SCAN-D4 against ωB97M-V": {"on_each_member's_sign": {"agree": 5, "disagree": 0}, "on_each_pair's_order": {"agree": 9, "disagree": 0, "too_close_to_tell": 1}, "mean_difference": -0.328, "mean_absolute_difference_as_percent_of_the_mean_size": 12.3, "mean_absolute_difference_in_changes_between_members_as_percent_of_their_mean_size": 37.8}, "B2GP-PLYP-D3(BJ) against ωB97M-V": {"on_each_member's_sign": {"agree": 5, "disagree": 0}, "on_each_pair's_order": {"agree": 8, "disagree": 0, "too_close_to_tell": 2}, "mean_difference": -0.156, "mean_absolute_difference_as_percent_of_the_mean_size": 5.8, "mean_absolute_difference_in_changes_between_members_as_percent_of_their_mean_size": 46.2}, "CCSD(T) against ωB97M-V": {"on_each_member's_sign": {"agree": 5, "disagree": 0}, "on_each_pair's_order": {"agree": 8, "disagree": 0, "too_close_to_tell": 2}, "mean_difference": -0.01, "mean_absolute_difference_as_percent_of_the_mean_size": 2.5, "mean_absolute_difference_in_changes_between_members_as_percent_of_their_mean_size": 40.3}}}, {"quantity": "the peak of the total cross section for ionisation by electrons, in Å²", "methods_and_checks": ["The binary-encounter-Bethe (BEB) model, on PySCF's Hartree–Fock orbitals with its threshold moved to DFT's ionisation energy, or on G₀W₀'s levels from ωB97X-D3(BJ). Both have core potentials beyond Ne. On 1 measured peak cross section of a transition metal's compound, BEB on Hartree–Fock's levels is off by 0.30 Å² (2.0%), but that is too few to judge."], "members": [{"member": "MoF4", "BEB on Hartree–Fock's levels": 7.47, "BEB on G₀W₀'s levels": 9.13}, {"member": "MoF3Cl", "BEB on Hartree–Fock's levels": 9.33, "BEB on G₀W₀'s levels": 11.1}, {"member": "MoF2Cl2", "BEB on Hartree–Fock's levels": 11.3, "BEB on G₀W₀'s levels": 13.3}, {"member": "MoFCl3", "BEB on Hartree–Fock's levels": 13.5, "BEB on G₀W₀'s levels": 15.7}, {"member": "MoCl4", "BEB on Hartree–Fock's levels": 15.7, "BEB on G₀W₀'s levels": 18.2}], "agreement": {"BEB on G₀W₀'s levels against BEB on Hartree–Fock's levels": {"on_each_member's_sign": {"agree": 5, "disagree": 0}, "on_each_pair's_order": {"agree": 10, "disagree": 0}, "mean_difference": 2.03, "mean_absolute_difference_as_percent_of_the_mean_size": 17.7, "mean_absolute_difference_in_changes_between_members_as_percent_of_their_mean_size": 10.2}}}, {"quantity": "the mean static electronic polarisability, in Å³", "methods_and_checks": ["ωB97M-V without its VV10 term, in PySCF, with all electrons in x2c-TZVPPall and diffuse functions. The polarisability is the electronic part alone, from the dipole in small static fields. The check that follows covers only the members that are marked as within it. On 16 measured polarisabilities (of hydrides, halides, three metallocenes and OsO4), ωB97M-V is off by a mean of 0.31 Å³ (3.6%), which passes the limit of 6% that was set beforehand, as do its trends."], "members": [{"member": "MoF4", "ωB97M-V": 5.59}, {"member": "MoF3Cl", "ωB97M-V": 7.88}, {"member": "MoF2Cl2", "ωB97M-V": 10.2}, {"member": "MoFCl3", "ωB97M-V": 12.7}, {"member": "MoCl4", "ωB97M-V": 15.2}]}]}